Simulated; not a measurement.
{"formula": "TiPtBi", "space_group": "R-3m", "property": "optical response and colour of a metal", "method": {"name": "r²SCAN+rVV10", "program": "dft", "known_error": "In our tests on 21 metals, its reflectance near 633 nm missed the measured one by 4 percentage points in the median, but by 19 to 28 in copper, TiN and AuAl₂, and in an earlier test by 38 in VN."}, "notes": ["The spectrum is that of independent particles, without local fields or spin–orbit coupling. The free electrons' damping isn't calculated, but taken as 0.1 eV. The transitions between bands are smeared by 0.1 eV, and their lifetimes, which would smooth peaks and dips, are left out.", "A reflectance is a flat surface's at normal incidence, and the colour is that of its mirror reflection in daylight. They and ε are means over polarisations. The film is free-standing and has that mean ε, and the sunlight is AM1.5G. The sphere is far smaller than the wavelength, and a value for a range is a mean over photon energy.", "Local fields would change ε most for light polarised perpendicular to its layers.", "The lowest plasmon is taken as the first energy at which ε₁ rises through zero with an ε₂ under 2, or under 5 if that zero is sharp. The strongest peak of energy loss can lie far higher. Over 8 eV ε₁ often grazes zero, so the plasmon can be many eV wide, and another zero could have counted. Its energy hasn't been tested against measurement."], "structure": {"cell": {"a": 4.428, "c": 24.624}, "sites": [["Ti", "6c", 0, 0, 0.1279], ["Pt", "6c", 0, 0, 0.2273], ["Bi", "6c", 0, 0, 0.3883]], "relaxed_in": "r²SCAN+rVV10", "starting_structure": "a calculated one from the Alexandria database"}, "values": {"unscreened_plasma_energy_of_free_electrons_eV": 2.39, "least_unscreened_plasma_energy_over_polarisations_eV": 1.59, "polarisation_of_plasmon_and_onset": "across c", "lowest_plasmon_eV": 14.02, "interband_onset_eV": null, "reflectance_percent": {"450 nm": 52, "550 nm": 52, "633 nm": 52, "650 nm": 52}, "permittivity_at_633_nm": {"ε1": 15, "ε2": 24}, "interband_ε2": {"0.5 eV": 12, "0.75 eV": 15, "1 eV": 18, "1.25 eV": 15, "1.5 eV": 17, "2 eV": 25, "3 eV": 18, "5 eV": 11}, "colour_CIELAB": {"L*": 77, "a*": 0, "b*": 1, "C*": 1}, "sunlight_absorbed_by_an_opaque_piece_percent": 50, "daylight_through_a_10_nm_film_percent": 18, "width_of_hyperbolic_range_eV": 0.09, "absorption_of_a_small_sphere_in_water_um2_per_um3": {"400 to 700 nm": 11, "700 to 1350 nm": 3.2}, "mean_interband_ε2_from_800_to_2500_nm": 16}, "ground_state": {"method": "r²SCAN+rVV10", "program": "dft", "energy_above_hull_meV_per_atom": 83, "magnetic_order": "none"}, "notes_on_the_results": {"notes": ["The free electrons' plasma energy is 2.39 eV (2.7 across c and 1.6 along c). The plasmon is given for light polarised across c, where the crystal conducts best. That polarisation's ε₁ first rises through zero at 0.51 eV, but with an ε₂ of 11 that is too damped to count as a plasmon. The lowest zero that is sharp, or has little loss, is the plasmon at 14.02 eV.", "Up to 8 eV, the mean ε₂ of the transitions between bands has local peaks of 19 at 0.9 eV, 25 at 2.1 eV and 12 at 5.4 eV. For light polarised across c, the ε₂ of the transitions between bands is already over 1 at 0.3 eV, the lowest energy that is looked at, so no onset is given. A clear window, in which it stays under 1 just above the plasmon, is looked for only where the plasmon lies under 5 eV.", "At 633 nm, depending on the polarisation, it reflects 54% across c and 49% along c, a contrast of 5 points.", "Between 0.5 and 5 eV, a small sphere of it in water absorbs with its most prominent peak at 3.80 eV, where its cross-section for each volume is 39 μm² per μm³ and ε is −0.50 + 9.3i for the polarisation that absorbs most. The sphere's plasmon needs ε₁ near −3.5 and a small ε₂.", "From 0.3 eV, the lowest energy that is looked at, to 0.39 eV the crystal is hyperbolic: ε₁ is negative for one polarisation and positive for another, and in both larger in size than ε₂. The loss matters least at 0.32 eV, where ε is −37 + 25i across c and 26 + 18i along c. Its upper end is set by the negative ε₁, and just beyond it ε is −16 + 16i across c."]}, "run_times": {"this_property": ["r²SCAN+rVV10 single point with independent-particle optics (6 atoms, 500 k-points, 106 bands, k·p interpolation between the k-points): 75 s on 4 vCPUs (Intel Xeon)."]}}